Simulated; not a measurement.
{"formula": "V6MnAl", "space_group": "Amm2", "property": "relaxed structure and formation energy", "method": {"name": "r²SCAN", "program": "dft", "known_error": "On magnetic metals in our tests, it missed measured formation enthalpies by 0.08 eV per atom and volumes by 2% on average. Its competing phases and elements may have used any of our builds. Put on one zero, their energies agreed within 0.13 meV per atom in nine of ten, but about one magnetic run in fifty ended in another state."}, "notes": ["A learned potential took the relaxation's first steps, and DFT finished it. No distortion of lower symmetry was looked for, except any that an order of spins or orbitals brings, so the crystal may be unstable against one.", "The hull is built from a list of measured and predicted phases of these elements, in the same method. Most of those were relaxed by a learned potential and then loosely by DFT, which in a few left the potential's cell as it was.", "In our tests the cohesive energies of 22 transition metals missed by 0.4 eV per atom on average, and a compound carries its elements' errors in proportion.", "The states at the Fermi level are averaged over about 0.1 eV.", "A label such as V1 counts that element's sites, in the structure's order.", "The formation energy is relative to bcc V, antiferromagnetic δ-Mn (lower in r²SCAN than its usual form) and fcc Al.", "Our list of phases has no other structure of this formula, so none was compared.", "r²SCAN can give a metal moments that are too large, or that the real one lacks, and can choose the wrong order."], "structure": {"cell": {"a": 4.155, "b": 5.974, "c": 8.516}, "sites": [["V", "2a", 0, 0, 0], ["V", "2b", 0.5, 0, 0.259], ["V", "4d", 0, 0.2322, 0.2576], ["V", "4e", 0.5, 0.247, 0.5084], ["Mn", "2a", 0, 0, 0.5172], ["Al", "2b", 0.5, 0, 0.7609]], "relaxed_in": "r²SCAN", "before_relaxation": {"source": "a calculated one from the Alexandria database", "space_group": "Amm2", "cell": {"a": 4.174, "b": 5.971, "c": 8.463}, "sites": [["V", "2a", 0, 0, 0], ["V", "2b", 0.5, 0, 0.2564], ["V", "4d", 0, 0.2358, 0.2558], ["V", "4e", 0.5, 0.2437, 0.5061], ["Mn", "2a", 0, 0, 0.5152], ["Al", "2b", 0.5, 0, 0.76]]}}, "values": {"formation_energy_eV_per_atom": -0.099, "energy_above_hull_meV_per_atom": 95, "cohesive_energy_eV_per_atom": 4.46, "band_gap_eV": 0.0, "states_at_fermi_level_per_eV_per_atom": 0.98, "unenhanced_sommerfeld_coefficient_mJ_per_K2_per_mol_of_atoms": 2.3, "density_g_per_cm3": 6.09, "volume_Å3_per_atom": 13.21, "magnetic_order": "ferrimagnetic", "kind_of_order_is_decided_in_this_method": true, "net_moment_μB_per_formula_unit": 0.21, "dimensions_of_bonding": 3, "is_polar": true, "nearest_neighbours_Å": {"V–V": 2.5, "V–Mn": 2.55, "V–Al": 2.59}, "neighbours": {"V1": "10 V (8 at 2.57 to 2.61 and 2 at 3.03 Å), 2 Al at 2.91 Å and 2 Mn at 2.99 Å", "V2": "10 V (8 at 2.50 to 2.62 and 2 at 3.03 Å), 2 Al at 2.99 Å and 2 Mn at 3.03 Å", "V3": "10 V at 2.50 to 3.20 Å, 2 Mn at 2.60 and 2.61 Å and 2 Al at 2.62 Å", "V4": "2 Mn at 2.55 Å, 10 V (4 at 2.57 to 2.62 and 6 at 2.95 to 3.02 Å) and 2 Al at 2.59 and 2.61 Å", "Mn": "12 V (8 at 2.55 to 2.61 and 4 at 2.99 to 3.03 Å) and 2 Al at 2.94 Å", "Al": "12 V at 2.59 to 2.99 Å and 2 Mn at 2.94 Å"}, "lowest_mixture_of_other_formulas": [{"formula": "V3Al", "space_group": "Fm-3m", "share_of_atoms": 0.5, "formation_energy_eV_per_atom": -0.278, "structure_is_from": "our own calculations"}, {"formula": "VMn", "space_group": "Pm-3m", "share_of_atoms": 0.25, "formation_energy_eV_per_atom": -0.224, "structure_is_from": "the Materials Project"}, {"formula": "V", "share_of_atoms": 0.25}], "energy_above_that_mixture_meV_per_atom": 95}, "run_times": {"relaxation_and_ground_state": ["The learned potential PET-OMat, first guess at the structure, which DFT may not use (8 atoms): 12 s on 4 vCPUs (AMD EPYC).", "r²SCAN single point, 2 runs (8 atoms, spin-polarised): 42 s (90 k-points) and 6.9 min (441 k-points, light settings) on 4 vCPUs (AMD EPYC).", "r²SCAN relaxation, 6 runs: from 14 s (8 atoms, 441 k-points, 7 steps) to 2.9 min (16 atoms, 245 k-points, spin-polarised, 8 steps) on 16 vCPUs (AMD EPYC), summing to 7.1 min.", "r²SCAN single point, 24 runs (8 atoms): from 15 s (420 k-points, light settings) to 74 s (512 k-points, spin-polarised, light settings) on 4 vCPUs, summing to 14 min.", "r²SCAN single point, 40 runs (spin-polarised): from 11 s (16 atoms, 210 k-points, light settings) to 35 s (16 atoms, 256 k-points, light settings) on 16 vCPUs, summing to 13 min.", "r²SCAN single point with band energies (8 atoms, 864 k-points, bands at 346 k-points, spin-polarised): 32 s on 16 vCPUs (AMD EPYC).", "Together these used 6.8 vCPU-hours."]}}